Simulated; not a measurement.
{"step": "SiCl2N(CH3)2* → N(CH3)2* + SiCl2*", "face": "IrSi(011)", "about": "Part of a network of reactions for the thermal atomic layer deposition of IrSi on itself. The slab was cut from the crystal at rev-vdW-DF2's lattice (a = 5.556, b = 3.295, c = 6.265 Å), and is 7.4 Å thick, with its lowest 50% of atoms held and Si outermost. In rev-vdW-DF2 it had the lowest surface energy, by only 1 to 3%, of 38 endings of 9 low-index faces that aren't polar, each in its smallest cell, at chemical potentials midway between those of the film's equilibria with its two neighbouring solids. In rev-vdW-DF2's tests of this slab with Cl, CO and an adatom, a finer k-mesh than the energies' moved an energy of adsorption by up to 0.03 eV (1.6%), and more held layers by 0.07 eV (4.1%), where the percentages are of those energies' mean size.", "method": "Plane-wave PAW DFT in our DFT code. rev-vdW-DF2 made the structures and vibrations, from starts that learned potentials proposed, and r²SCAN+rVV10, optB88-vdW and RPBE are single points on those structures. optB88-vdW is close kin to rev-vdW-DF2, so their agreement shows little, and RPBE has no dispersion, so it binds large fragments too weakly. A star marks what is adsorbed. Each fragment is alone in its cell on a clean face, where a film that grows is crowded and rough. Energies are electronic, with no zero-point energy unless they say so. The slab is Ir48Si48, with its lowest 48 atoms held, in a cell of 1.57 nm² by 25 Å, with a dipole correction. Its k-mesh is 2×2 shifted for structures and 2×2 shifted for energies, which are extrapolated from a Gaussian smearing of 0.2 eV. Each energy had a search for lower electronic states. rev-vdW-DF2's also tested for a magnet, and the other methods have spin only where it found one. Wavenumbers are with the slab held still, so by the reduced mass the stretch of a bond to one of its atoms is too low, by up to about half where that atom is much the lighter. Reactants and products are each at their lowest found, and apart, from runs that aren't among those timed here. Atoms count as bonded within 1.22 times the sum of their covalent radii plus 0.1 Å, and hollows of different stacking aren't told apart.", "search": "The learned potential PET-MAD began 18 scans and 40 guesses with the bonds half made, and refined the lowest, which it also tried at 24 other places. Another learned potential climbed from 32 copies of the lowest tops. DFT tried 4 of the lowest paths, and a lower one may exist. Moves between sites and conformers are taken to be faster than the step. One calculator jumped between all these structures, which is the likely cause of any warning on its trajectory's energy.", "known_errors": ["Against 15 barriers of small molecules on Ru, Rh, Ir and NiAl, derived from measurements (three are those of functionals that match molecular beams, one of them RPBE), the mean absolute error was 0.41 eV (46% of the mean size) in rev-vdW-DF2, 0.50 (55%) in r²SCAN+rVV10, 0.35 (39%) in optB88-vdW and 0.16 (18%) in RPBE. On average rev-vdW-DF2 put the 7 from the gas 0.56 eV (77%) too low, the 5 splittings on the surface 0.29 eV (31%) too low and the 3 recombinations 0.28 eV (22%) too high. In rev-vdW-DF2, 29 differences between them of over 0.2 eV (0.87 on average) were 58% off, and 86% had the right sign. So rev-vdW-DF2 missed our pass mark (0.2 eV and 25%, with differences under 50% off and 85% right in sign). RPBE met it. Trends between faces are barely tested. No measured case had a halogen, a precursor or a large ligand, or was on Mo or a silicide.", "A random 162 steps were searched again on PET-MAD alone, about three times as hard and from another seed. In rev-vdW-DF2 its top was over 0.1 eV lower (about 14% of a typical barrier) in 24, and that much higher in 11. Only 10 of the lower ones were converged saddles that lead to the products, and those were at most 0.5 eV lower.", "As a test of the program alone, VASP made r²SCAN+rVV10 single points on the same structures for 1099 steps of smaller fragments without spin. Its barriers differed from our DFT code's by a mean 0.004 eV (0.6% of their mean size), and by at most 0.03."], "outcome": "The top is a saddle that was converged on DFT's forces, with a negative curvature along its mode. DFT relaxations from its two sides gave the structures before and after it. Those could stop at 0.05 eV/Å, so either may be a shelf and no true minimum.", "top_above_the_reactants_eV": {"rev-vdW-DF2": 0.49, "r²SCAN+rVV10": 0.57, "optB88-vdW": 0.5, "RPBE": 0.48, "range": "0.09 eV, 18% of their mean size (0.08 eV without RPBE)"}, "reaction_energy_eV": {"rev-vdW-DF2": 0.22, "r²SCAN+rVV10": 0.25, "optB88-vdW": 0.22, "RPBE": -0.06, "range": "0.31 eV, 165% of their mean size (0.03 eV without RPBE)", "signs": "differ, but only by RPBE's"}, "rates": {"about": "By transition-state theory, at kT/h over the highest in free energy of the top and the two sides, with no tunnelling, diffusion or count of equivalent paths. Where two fragments meet, a constant is per site, and is to be multiplied by both coverages. The adsorbate's atoms vibrate harmonically on a rigid slab, with imaginary modes and those under 50 cm⁻¹ raised to that, which understates the entropy of what is loosely bound.", "°C": [200, 300, 400], "forward": {"rev-vdW-DF2_zero_point_change_to_the_top_eV": -0.06, "rev-vdW-DF2_prefactor_over_the_top_at_300_°C_per_s": "1.3e+13", "log10_rate_constant_per_s": {"rev-vdW-DF2": [8.4, 9.3, 9.9], "r²SCAN+rVV10": [7.5, 8.6, 9.3], "optB88-vdW": [8.3, 9.2, 9.8], "RPBE": [8.6, 9.4, 10.0], "range": [1.1, 0.8, 0.7], "range_without_RPBE": [0.9, 0.7, 0.6]}}, "backward": {"rev-vdW-DF2_zero_point_change_to_the_top_eV": 0.01, "rev-vdW-DF2_prefactor_over_the_top_at_300_°C_per_s": "2.0e+11", "log10_rate_constant_per_s": {"rev-vdW-DF2": [8.2, 8.8, 9.1], "r²SCAN+rVV10": [7.8, 8.4, 8.8], "optB88-vdW": [8.2, 8.7, 9.1], "RPBE": [5.4, 6.5, 7.2], "range": [2.8, 2.3, 1.9], "range_without_RPBE": [0.4, 0.4, 0.3]}}}, "in_rev-vdW-DF2": {"apart": {"SiCl2N(CH3)2*": "N to 1 Si; Si to 1 Ir and 1 Si", "N(CH3)2*": "N to 1 Si", "SiCl2*": "Si to 2 Ir"}, "along_the_path": {"before": {"eV_against_the_top_on_the_structures_mesh": -0.5, "parting_N5–Si10_Å": 1.91, "bonded": "N to 1 Si; Si to 1 Ir and 1 Si"}, "top": {"eV_against_the_top_on_the_structures_mesh": 0.0, "parting_N5–Si10_Å": 2.75, "bonded": "N to 1 Si; Si to 2 Ir"}, "after": {"eV_against_the_top_on_the_structures_mesh": -0.14, "parting_N5–Si10_Å": 3.52, "bonded": "N to 1 Si; Si to 2 Ir"}}, "at_the_top": {"bonds_to_the_slab_Å": {"N5–Si(s)": [1.78], "Si10–Ir(s)": [2.35, 2.42]}, "own_bonds_Å": {"C1–N5": 1.47, "N5–C6": 1.46, "Si10–Cl11": 2.11, "Si10–Cl12": 2.09}, "bader_charge_e": -0.17, "bader_charges_e": {"C1": 0.32, "N5": -1.38, "C6": 0.32, "Si10": 1.93, "Cl11": -0.71, "Cl12": -0.73}, "work_function_eV": {"clean": 4.95, "with_it": 4.79}, "d_band_centre_of_the_bonded_atoms_when_clean_eV": -2.11, "largest_move_of_a_slab_atom_Å": 0.28, "wavenumbers_cm-1": "88i 42 69 91 106 126 141 161 193 221 237 251 286 294 345 474 503 536 920 1029 1066 1116 1129 1224 1381 1405 1410 1424 1429 1452 2876 2894 2957 2961 2997 2999", "structure_Å": "C1 0.00 0.00 2.78; H2 0.68 0.67 2.24; H3 0.54 -0.95 2.97; H4 -0.25 0.46 3.75; N5 -1.22 -0.23 2.01; C6 -2.15 -1.09 2.74; H7 -3.10 -1.19 2.19; H8 -1.72 -2.10 2.88; H9 -2.36 -0.66 3.73; Si10 -2.07 2.30 1.35; Cl11 -3.58 1.74 2.71; Cl12 -0.95 3.55 2.61; Si(s) -1.14 -0.39 0.24; Ir(s) -0.95 1.90 -0.67; Ir(s) -3.52 2.97 -0.47"}}, "run_times": ["a search for a fragment's poses with the learned potential PET-MAD (108 atoms): 620 s on 16 vCPUs (Intel Xeon).", "a search for a step's saddles with the learned potential PET-MAD (108 atoms): 466 s on 16 vCPUs (AMD EPYC).", "rev-vdW-DF2 search for a saddle and its ends in our DFT code, with the learned potential PET-MAD choosing the steps, 2 runs (108 atoms): 599 to 866 s each on 16 vCPUs (AMD EPYC, Intel Xeon).", "rev-vdW-DF2 relaxation of a slab in our DFT code (96 atoms): 55 s on 16 vCPUs (AMD EPYC).", "rev-vdW-DF2 single point on a slab in our DFT code, with a search for lower electronic states, 3 runs (96 to 108 atoms): 29 to 272 s each on 16 vCPUs (AMD EPYC).", "r²SCAN+rVV10 single point on a slab in our DFT code, with a search for lower electronic states, 2 runs (96 to 108 atoms): 116 to 254 s each on 16 vCPUs (AMD EPYC).", "optB88-vdW single point on a slab in our DFT code, with a search for lower electronic states, 2 runs (96 to 108 atoms): 31 to 45 s each on 16 vCPUs (AMD EPYC).", "RPBE single point on a slab in our DFT code, with a search for lower electronic states, 2 runs (96 to 108 atoms): 21 to 30 s each on 16 vCPUs (AMD EPYC).", "searches for saddles and their ends with a learned potential, and not DFT (108 atoms): 10 s on one shared H100.", "rev-vdW-DF2 force constants of an adsorbate by finite differences in our DFT code, 2 runs (108 atoms): 743 to 1,078 s each on 16 vCPUs (AMD EPYC, Intel Xeon)."]}